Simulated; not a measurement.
{"formula": "LaCu2Si2", "space_group": "I4/mmm", "property": "surface energy and work function", "of": {"face": "(1 0 1)", "termination": "half a plane of La, with Cu at 0.96 Å beneath it as cut"}, "method": {"name": "r²SCAN on a slab", "program": "dft", "known_error": "In our r²SCAN tests, work functions were 0.2 eV too low on average and up to 0.7 (37 faces of 16 crystals), and five elements' mean surface energies within 21% of measurement; compounds' are untested."}, "notes": ["The surface stress is rough: in our test on one face of a metal, it went from 0.8 to 1.9 N/m with the mesh and the thickness.", "The cut leaves half of one plane on each side, and a face that ends in a whole plane can have very different values.", "The cut breaks 18.0 La–Cu (3.23 Å), 18.0 La–Si (3.18 Å), 9.0 Cu–Cu (2.94 Å) and 9.0 Cu–Si (2.42 Å) bonds per nm², for the two new faces together.", "The slab is bare and stoichiometric. A learned potential (PET-OMat) chose its cut and starting positions, from which r²SCAN relaxed it. A reconstruction may have been missed, and no other thickness was tried."], "caution": "The crystal's structure or ground state is in some doubt; see the notes after the results.", "values": {"surface_energy_J_per_m2": 1.5, "work_function_eV": 2.51, "tensile_surface_stress_averaged_over_directions_N_per_m": 1.4, "outer_atoms_move_out_from_slab_middle_A": {"La": -0.2}}, "structure": {"cell": {"a": 4.153, "c": 9.875}, "sites": [["La", "2a", 0, 0, 0], ["Cu", "4d", 0, 0.5, 0.25], ["Si", "4e", 0, 0, 0.3765]], "relaxed_in": "r²SCAN", "starting_structure": "a calculated one from the Materials Project", "slab": {"atoms": 40, "thickness_A": 15.3, "surface_cell": {"a": 5.74, "b": 8.22, "gamma": 109.5}}}, "ground_state": {"method": "r²SCAN", "program": "dft", "energy_above_hull_meV_per_atom": 0, "magnetic_order": "none"}, "notes_on_the_results": {"notes": ["Another cut of this face gives 1.57 J/m², as the mean of its two sides.", "The remaining notes are on the crystal's structure and ground state.", "Learned potentials relaxed some other structures of this formula and put them higher, and DFT didn't calculate them, so one may still be lower."]}, "run_times": {"this_property": ["The learned potential PET-OMat, first guess at the structure, which DFT may not use (5 atoms): 9 s on 4 vCPUs (AMD EPYC).", "The learned potential PET-OMat, screening and relaxations of candidate slabs, 3 runs (at most 112 atoms): from 30 s (1 face) to 1.9 min (13 faces) on 16 vCPUs (AMD EPYC), summing to 3.0 min.", "r²SCAN relaxation in a fixed cell, 4 runs (cell with vacuum): from 25 s (30 atoms, 45 k-points, 5 steps) to 63 s (40 atoms, 35 k-points, 5 steps) on 16 vCPUs (AMD EPYC), summing to 3.1 min.", "r²SCAN single point, 6 runs: from 20 s (10 atoms, 1,372 k-points) to 73 s (40 atoms, 70 k-points, cell with vacuum) on 16 vCPUs (AMD EPYC), summing to 4.5 min.", "r²SCAN single point, 2 runs (5 atoms): 42 s (3,332 k-points) and 58 s (2,548 k-points) on 4 vCPUs (AMD EPYC).", "Together these used 3.0 vCPU-hours.", "These runs were for 4 cuts of its faces together."]}}